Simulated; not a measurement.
{"step": "AlH2I* → AlH2* + I*", "face": "D0₂₃-ZrAl₃(110)", "about": "Part of a network of reactions for the thermal atomic layer deposition of ZrAl3 on itself. The slab was cut from the crystal at rev-vdW-DF2's lattice (a = 4.007, c = 17.296 Å), and is 8.6 Å thick, with its lowest 57% of atoms held and Al outermost. In rev-vdW-DF2 it had the lowest surface energy of 26 endings of 5 low-index faces that aren't polar, each in its smallest cell, at chemical potentials midway between those of the film's equilibria with its two neighbouring solids. In rev-vdW-DF2's tests of this slab with Cl, CO and an adatom, a finer k-mesh than the energies' moved an energy of adsorption by up to 0.03 eV (1.9%), a wider cell (where the site was the same) by 0.01 eV (0.7%), and more held layers by 0.05 eV (3.6%), where the percentages are of those energies' mean size. The film is taken to be this form of the crystal, though it may grow in another, or be amorphous.", "method": "Plane-wave PAW DFT in our DFT code. rev-vdW-DF2 made the structures and vibrations, from starts that learned potentials proposed, and r²SCAN+rVV10, optB88-vdW and RPBE are single points on those structures. optB88-vdW is close kin to rev-vdW-DF2, so their agreement shows little, and RPBE has no dispersion, so it binds large fragments too weakly. A star marks what is adsorbed. Each fragment is alone in its cell on a clean face, where a film that grows is crowded and rough. Energies are electronic, with no zero-point energy unless they say so. The slab is Al66Zr18, with its lowest 48 atoms held, in a cell of 1.47 nm² by 25 Å, with a dipole correction. Its k-mesh is 2×2 shifted for structures and 3×3 shifted for energies, which are extrapolated from a Gaussian smearing of 0.2 eV. Each energy had a search for lower electronic states. rev-vdW-DF2's also tested for a magnet, and the other methods have spin only where it found one. Wavenumbers are with the slab held still, so by the reduced mass the stretch of a bond to one of its atoms is too low, by up to about half where that atom is much the lighter. Reactants and products are each at their lowest found, and apart, from runs that aren't among those timed here. Free molecules and solids were relaxed in rev-vdW-DF2 too, in cells and meshes of their own, and each method has one cutoff for them and the slab. Atoms count as bonded within 1.22 times the sum of their covalent radii plus 0.1 Å, and hollows of different stacking aren't told apart.", "search": "The learned potential PET-MAD began 18 scans and 40 guesses with the bonds half made, and refined the lowest, which it also tried at 24 other places. Another learned potential climbed from 32 copies of the lowest tops. DFT tried 4 of the lowest paths, and a lower one may exist. Moves between sites and conformers are taken to be faster than the step. One calculator jumped between all these structures, which is the likely cause of any warning on its trajectory's energy.", "known_errors": ["Against 15 barriers of small molecules on Ru, Rh, Ir and NiAl, derived from measurements (three are those of functionals that match molecular beams, one of them RPBE), the mean absolute error was 0.41 eV (46% of the mean size) in rev-vdW-DF2, 0.50 (55%) in r²SCAN+rVV10, 0.35 (39%) in optB88-vdW and 0.16 (18%) in RPBE. On average rev-vdW-DF2 put the 7 from the gas 0.56 eV (77%) too low, the 5 splittings on the surface 0.29 eV (31%) too low and the 3 recombinations 0.28 eV (22%) too high. In rev-vdW-DF2, 29 differences between them of over 0.2 eV (0.87 on average) were 58% off, and 86% had the right sign. So rev-vdW-DF2 missed our pass mark (0.2 eV and 25%, with differences under 50% off and 85% right in sign). RPBE met it. Trends between faces are barely tested. No measured case had a halogen, a precursor or a large ligand, or was on Mo or a silicide.", "In all 26 whole reactions that were checked against tabulated enthalpies (of metal halides, carbonyls and RuO₄), all four methods put the way from the gaseous precursor to the film too far uphill, by a mean 1.6 to 1.9 eV a molecule (47% to 57% of the mean size). Their spread doesn't show this error, and how it's shared among the steps is unknown.", "A random 162 steps were searched again on PET-MAD alone, about three times as hard and from another seed. In rev-vdW-DF2 its top was over 0.1 eV lower (about 14% of a typical barrier) in 24, and that much higher in 11. Only 10 of the lower ones were converged saddles that lead to the products, and those were at most 0.5 eV lower.", "As a test of the program alone, VASP made r²SCAN+rVV10 single points on the same structures for 1099 steps of smaller fragments without spin. Its barriers differed from our DFT code's by a mean 0.004 eV (0.6% of their mean size), and by at most 0.03."], "outcome": "The top is a saddle that was converged on DFT's forces, with a negative curvature along its mode. DFT relaxations from its two sides gave the structures before and after it. Those could stop at 0.05 eV/Å, so either may be a shelf and no true minimum.", "top_above_the_reactants_eV": {"rev-vdW-DF2": 0.14, "r²SCAN+rVV10": 0.19, "optB88-vdW": 0.15, "RPBE": 0.18, "range": "0.05 eV, 30% of their mean size (0.05 eV without RPBE)"}, "top_above_the_free_molecule_eV": {"rev-vdW-DF2": -2.18, "r²SCAN+rVV10": -2.36, "optB88-vdW": -2.11, "RPBE": -1.59, "range": "0.77 eV, 37% of their mean size (0.25 eV without RPBE)", "signs": "agree"}, "reaction_energy_eV": {"rev-vdW-DF2": 0.04, "r²SCAN+rVV10": 0.08, "optB88-vdW": 0.07, "RPBE": 0.06, "range": "0.04 eV, of values near zero (0.04 eV without RPBE)", "signs": "agree"}, "rates": {"about": "By transition-state theory, at kT/h over the highest in free energy of the top and the two sides, with no tunnelling, diffusion or count of equivalent paths. Where two fragments meet, a constant is per site, and is to be multiplied by both coverages. The adsorbate's atoms vibrate harmonically on a rigid slab, with imaginary modes and those under 50 cm⁻¹ raised to that, which understates the entropy of what is loosely bound.", "°C": [200, 300, 400], "forward": {"rev-vdW-DF2_zero_point_change_to_the_top_eV": -0.03, "rev-vdW-DF2_prefactor_over_the_top_at_300_°C_per_s": "4.3e+12", "log10_rate_constant_per_s": {"rev-vdW-DF2": [11.4, 11.7, 11.8], "r²SCAN+rVV10": [10.9, 11.3, 11.5], "optB88-vdW": [11.3, 11.6, 11.8], "RPBE": [10.9, 11.3, 11.5], "range": [0.5, 0.4, 0.3], "range_without_RPBE": [0.5, 0.4, 0.3]}}, "backward": {"rev-vdW-DF2_zero_point_change_to_the_top_eV": 0.0, "rev-vdW-DF2_prefactor_over_the_top_at_300_°C_per_s": "1.3e+12", "log10_rate_constant_per_s": {"rev-vdW-DF2": [11.1, 11.2, 11.4], "r²SCAN+rVV10": [11.0, 11.2, 11.3], "optB88-vdW": [11.2, 11.3, 11.4], "RPBE": [10.7, 11.0, 11.1], "range": [0.5, 0.3, 0.3], "range_without_RPBE": [0.2, 0.1, 0.1]}}, "from_the_gas": {"about": "Of an ideal gas that is trapped at every collision, and then either leaves or takes this step, on 15 sites a nm².", "collisions_per_site_and_s_at_10_Pa": [6500.0, 5900.0, 5400.0], "log10_chance_per_collision": {"rev-vdW-DF2": [0.0, 0.0, 0.0], "r²SCAN+rVV10": [0.0, 0.0, 0.0], "optB88-vdW": [0.0, 0.0, 0.0], "RPBE": [0.0, 0.0, 0.0], "range": [0.0, 0.0, 0.0], "range_without_RPBE": [0.0, 0.0, 0.0]}}}, "in_rev-vdW-DF2": {"apart": {"AlH2I*": "Al to 2 Al and 1 Zr; H to 1 Al (×2)", "AlH2*": "Al to 3 Al and 1 Zr; H to 1 Al", "I*": "I to 2 Al"}, "along_the_path": {"before": {"eV_against_the_top_on_the_structures_mesh": -0.02, "parting_Al1–I4_Å": 2.82, "bonded": "Al to 3 Al and 1 Zr; H to 1 Al; I to 1 Al"}, "top": {"eV_against_the_top_on_the_structures_mesh": 0.0, "parting_Al1–I4_Å": 3.11, "bonded": "Al to 3 Al and 1 Zr; H to 1 Al; I to 1 Al"}, "after": {"eV_against_the_top_on_the_structures_mesh": -0.11, "parting_Al1–I4_Å": 3.9, "bonded": "Al to 3 Al and 1 Zr; H to 1 Al; I to 2 Al"}}, "at_the_top": {"bonds_to_the_slab_Å": {"Al1–Al(s)": [2.68, 2.88, 3.17], "Al1–Zr(s)": [2.83], "H2–Al(s)": [1.73], "I4–Al(s)": [2.71]}, "own_bonds_Å": {"Al1–H2": 1.84, "Al1–H3": 1.59, "Al1–I4": 3.11}, "bader_charge_e": -1.14, "bader_charges_e": {"Al1": 1.07, "H2": -0.85, "H3": -0.69, "I4": -0.68}, "work_function_eV": {"clean": 4.21, "with_it": 4.5}, "d_band_centre_of_the_bonded_atoms_when_clean_eV": 1.24, "largest_move_of_a_slab_atom_Å": 0.16, "wavenumbers_cm-1": "31i 32 96 125 167 250 413 456 553 995 1349 1832", "structure_Å": "Al1 0.00 0.00 1.34; H2 -1.78 0.25 1.74; H3 0.48 -0.73 2.68; I4 0.51 2.82 2.55; Zr(s) 0.23 0.05 -1.48; Al(s) -0.31 2.52 -0.01; Al(s) -2.32 0.53 0.12; Al(s) 0.83 -2.57 -0.33"}}, "notes": ["No barrier was sought between the gas and its adsorbed state."], "run_times": ["a search for a fragment's poses with the learned potential PET-MAD (88 atoms): 187 s on 16 vCPUs (Intel Xeon).", "a search for a step's saddles with the learned potential PET-MAD (88 atoms): 515 s on 16 vCPUs (AMD EPYC).", "rev-vdW-DF2 search for a saddle and its ends in our DFT code, with the learned potential PET-MAD choosing the steps, 2 runs (88 atoms): 515 to 537 s each on 16 vCPUs (Intel Xeon).", "rev-vdW-DF2 relaxation of a slab in our DFT code (84 atoms): 34 s on 16 vCPUs (Intel Xeon).", "rev-vdW-DF2 single point on a slab in our DFT code, with a search for lower electronic states, 3 runs (84 to 88 atoms): 63 to 424 s each on 16 vCPUs (AMD EPYC, Intel Xeon).", "r²SCAN+rVV10 single point on a slab in our DFT code, with a search for lower electronic states, 2 runs (84 to 88 atoms): 99 to 192 s each on 16 vCPUs (AMD EPYC, Intel Xeon).", "optB88-vdW single point on a slab in our DFT code, with a search for lower electronic states, 2 runs (84 to 88 atoms): 39 to 56 s each on 16 vCPUs (AMD EPYC).", "RPBE single point on a slab in our DFT code, with a search for lower electronic states, 2 runs (84 to 88 atoms): 31 to 35 s each on 16 vCPUs (AMD EPYC).", "searches for saddles and their ends with a learned potential, and not DFT (88 atoms): 13 s on one shared H100.", "rev-vdW-DF2 force constants of an adsorbate by finite differences in our DFT code (88 atoms): 385 s on 16 vCPUs (Intel Xeon)."]}